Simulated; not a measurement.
{"formula": "LiBC", "space_group": "P6_3/mmc", "property": "Bader charges", "method": {"name": "r²SCAN, with Bader's analysis of the density", "program": "our DFT code", "known_error": "In our tests on over 100 crystals, our DFT code's and VASP's mean charges of an element differed by 0.01 e in the median, and by about 0.3 e at most, in perchlorates, where our DFT code's match a calculation with all the electrons."}, "notes": ["A Bader charge is not an oxidation state: in a salt it's usually smaller, and in an alloy it also counts how the atoms share the space.", "Our own script averages the atoms' charges, and gives any maximum of the density on a bond between two like atoms of a non-metal or metalloid to those atoms."], "structure": {"cell": {"a": 2.74, "c": 7.003}, "sites": [["Li", "2a", 0, 0, 0], ["B", "2c", "1/3", "2/3", 0.25], ["C", "2d", "1/3", "2/3", 0.75]], "relaxed_in": "r²SCAN", "starting_structure": "a calculated one from the Materials Project"}, "values": {"mean_charges_e": {"Li": 0.87, "B": 1.78, "C": -2.65}, "mean_basin_volumes_Å3": {"Li": 3.0, "B": 3.4, "C": 16.4}}, "ground_state": {"method": "r²SCAN", "program": "our DFT code", "energy_above_hull_meV_per_atom": 0, "magnetic_order": "none"}, "notes_on_the_results": {"notes": ["The remaining notes are on the crystal's structure and ground state.", "At its size, the gap in r²SCAN is typically 20 to 40% too narrow, by our tests, and can be under half the real one."]}, "run_times": {"this_property": ["Our DFT code, r²SCAN single point with Bader charges (6 atoms, 1,176 k-points): 5 s on 4 vCPUs (AMD EPYC)."]}}